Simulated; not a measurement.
{"formula": "Nb3Ru", "space_group": "Fm-3m", "property": "plasma frequency and Fermi velocity", "method": {"name": "r²SCAN", "program": "The DFT code and BoltzTraP2 26.3.1", "known_error": "In our tests on 28 metals, its plasma frequencies missed the measured ones by 13% in the median and were mostly too high, most of all in the magnets Fe and FeSn, at 1.7 and 2.6 times the measured."}, "notes": ["BoltzTraP2 interpolated the bands from 256 irreducible k-points. The sums over the Fermi surface are at 300 K, without spin–orbit coupling. The plasma frequency is Drude's, unscreened. All electrons are taken to have one mean free path λ, which isn't calculated. Correlations that make electrons heavier are left out."], "structure": {"cell": {"a": 6.431}, "sites": [["Nb", "4a", 0, 0, 0], ["Nb", "8c", 0.25, 0.25, 0.25], ["Ru", "4b", 0.5, 0.5, 0.5]], "relaxed_in": "r²SCAN", "starting_structure": "a calculated one from the Alexandria database"}, "values": {"plasma_frequency_eV": 5.93, "rms_fermi_velocity_1e5_m_per_s": 6.43, "resistivity_times_mean_free_path_1e-16_ohm_m2": 9.69}, "ground_state": {"method": "r²SCAN", "program": "dft", "energy_above_hull_meV_per_atom": 14, "magnetic_order": "none"}, "notes_on_the_results": {"notes": ["On their own k-mesh, these sums have 0.54 states per eV and atom at the Fermi level.", "The remaining notes are on the crystal's structure and ground state.", "The crystal lies 14 meV per atom above another structure of this formula, one from OQMD in space group P4/mmm."]}, "run_times": {"this_property": ["r²SCAN single point with band energies, 5 runs (4 atoms, 9×9×9 k-mesh): from 5 s (bands at 47 k-points) to 11 s (bands at 320 k-points) on 4 vCPUs (Intel Xeon), summing to 43 s.", "BoltzTraP2, band interpolation and Boltzmann transport, 3 runs (4 atoms): from 10 s (5 bands, 256 irreducible k-points) to 12 s (5 bands, 120 irreducible k-points) on 4 vCPUs, summing to 34 s.", "Together these used 5.1 vCPU-minutes."]}}